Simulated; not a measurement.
{"reaction": "RuCp(allyl)(CO) + H2 → Ru(allyl)H(CO) + CpH", "what": "Exchange of Cp in (allyl)(carbonyl)(cyclopentadienyl)ruthenium with H2, in the gas", "ligands": {"Cp": "cyclopentadienyl", "allyl": "allyl", "CO": "carbonyl"}, "about": "Each species is calculated as one uncharged molecule in vacuum, in its lowest form found, whatever its form in a real solid, liquid or vapour. Molecules are chosen to fill series, and some have never been made.", "method": {"program": "The DFT code, in Gaussian basis sets, with all electrons and scalar relativity (X2C).", "structures": "Shapes, conformers and spins were searched with the learned potential OrbMol-v2. The lowest few of each spin were then relaxed in PBE0-D3(BJ), which also gave the harmonic vibrations. That used x2c-TZVPPall on C and H, and the energies' basis on other atoms.", "energies": "Single points on those structures, each with a search for lower electronic states, in x2c-TZVPPall (quadruple zeta from K on) with added diffuse functions, and with no counterpoise correction. Open shells are unrestricted, and so is a singlet where that lowers it. Each species has the spin that is lowest in ωB97M-V, which is the main method. ωB97M(2) is a double hybrid. Its second-order term can fail badly for a partly filled d shell, above all in the first row.", "CCSD(T)": "On restricted Hartree–Fock orbitals, in x2c-TZVPPall, plus MP2's change on going to x2c-QZVPPall with added diffuse functions. Hf to Hg instead have cc-pwCVTZ-PP and cc-pwCVQZ-PP, with core potentials. The valence is correlated, with any shells just under it, and the rest is frozen. It isn't extrapolated to a complete basis.", "thermal_terms": "An ideal gas at 1 bar, of rigid rotors with PBE0-D3(BJ)'s unscaled harmonic vibrations. The entropy of modes under about 100 cm⁻¹ is damped by Grimme's formula. Only one conformer counts, so entropies and free energies of floppy molecules are rough. All the methods share these terms, and the spin–orbit shift.", "charges_and_bond_orders": "Intrinsic charges and spin populations come from the DFT code's own form of intrinsic atomic orbitals, and bond orders are Wiberg–Mayer indices in similar orbitals.", "spin_orbit_coupling": "Its shift is that of self-consistent two-component PBE0, in a triple-zeta basis with spin–orbit core potentials on heavy atoms. A light degenerate radical has its first-order lowering instead, and a free F, Cl or Br atom has its hydride's shift plus that lowering (an atom's from the DFT code's built-in PBE atom)."}, "check_against_measurements": "This reaction counts as unchecked, as the check had too few cases like it. On 30 measured exchange enthalpies (nearly all the mean, per ligand, of replacing all of a centre's halides, methyls or hydrides with HF or water), ωB97M-V is off by a mean of 5 kJ/mol (11%), and passes the marks that were set beforehand.", "check_of_the_search": "Of 139 random reactions that were searched again, with 2.5 times the effort and other random starts, 0 of 263 species and 2 of 32 saddles came out over 4 kJ/mol lower. The largest fall in a barrier was 41 kJ/mol (13%). The reaction enthalpies moved by a mean of 0.1 kJ/mol (0.04%). That leaves out 1 whose repeat hadn't ended.", "doubts": ["Some of these results are doubtful; see the notes after them."], "products_less_reactants": {"enthalpy_at_298_K_kJ_per_mol": {"ωB97M-V": 238.1, "PBE0-D3(BJ)": 230.5, "r²SCAN-D4": 231.7, "ωB97M(2)": 275.5, "CCSD(T)": 254.6}, "agreement": "The 5 values agree on its sign. They span 45 kJ/mol, or 19% of ωB97M-V's.", "its_parts_kJ_per_mol": {"ωB97M-V electronic energy": 231.5, "spin–orbit shift": -0.3, "PBE0-D3(BJ) zero-point energy": 11.4, "heating to 298 K": -4.5}, "PBE0-D3(BJ)_entropy_at_298_K_J_per_mol_K": 81, "ωB97M-V_Gibbs_energy_at_1_bar_kJ_per_mol": {"298 K": 214, "500 K": 198, "700 K": 183}, "D3(BJ)_dispersion's_part_of_PBE0's_value_kJ_per_mol": 14.7}, "barrier": {"path": "One step, in the reactant's spin, in which one molecule of the co-reactant binds to the centre, and passes a hydrogen to the leaving ligand's donor atom. No other mechanism was searched, and one may be faster. Oxidative addition followed by reductive elimination, a common path on a centre with d electrons to spare, wasn't searched.", "search": "It's the lowest found in 24 tries with the learned potential OrbMol-v2, refined in PBE0-D3(BJ). It was followed downhill to both sides in PBE0-D3(BJ) too.", "check_against_measurements": "This kind of step is unchecked, as the check had no such case. A check on 9 measured activation energies (of β-hydride elimination from alkyls of B, Al and Ga, and of the decay of SiH4, Si2H6 and GeH4) missed its marks, as only 5 gave a saddle in PBE0. With ωB97M-V added for such saddles, 9 of the same cases give one, and ωB97M-V is off by a mean of 10 kJ/mol (6.3%), and most on Si2H6, whose saddle lies under its products. Its changes between like molecules are 83% off, and too few are clear for a verdict.", "notes": ["In enthalpy the saddle lies below the separate products, so parting those takes more than this barrier."], "from_the_separate_reactants_to_the_saddle_without_tunnelling": {"enthalpy_at_298_K_kJ_per_mol": {"ωB97M-V": 206.0, "PBE0-D3(BJ)": 186.3, "r²SCAN-D4": 175.6, "ωB97M(2)": 213.2, "CCSD(T)": 201.6}, "agreement": "The 5 values agree on its sign. They span 38 kJ/mol, or 18% of ωB97M-V's.", "its_parts_kJ_per_mol": {"ωB97M-V electronic energy": 206.4, "spin–orbit shift": -0.1, "PBE0-D3(BJ) zero-point energy": 5.5, "heating to 298 K": -5.9}, "PBE0-D3(BJ)_entropy_at_298_K_J_per_mol_K": -106, "ωB97M-V_Gibbs_energy_at_1_bar_kJ_per_mol": {"298 K": 238, "500 K": 260, "700 K": 283}, "D3(BJ)_dispersion's_part_of_PBE0's_value_kJ_per_mol": -6.0}, "saddle_in_PBE0-D3(BJ)": {"imaginary_wavenumber_cm⁻¹": 752, "breaking": [{"bond": "H–H", "length_Å": 1.532, "order": 0.13}, {"bond": "Ru–C", "length_Å": 2.48, "order": 0.16}], "forming": [{"bond": "C–H", "length_Å": 1.526, "order": 0.37}, {"bond": "Ru–H", "length_Å": 1.604, "order": 0.58}], "moving_hydrogen's_intrinsic_charge_e": 0.09, "centre's_intrinsic_charge_e": 0.59, "atoms_Å": "Ru 0.000 0.000 0.000; C -0.424 2.341 -0.702; C -1.259 1.722 0.309; C -2.209 0.965 -0.404; C -2.180 1.409 -1.786; C -1.171 2.298 -1.961; H 0.348 3.061 -0.471; H -1.242 1.951 1.362; H -3.034 0.426 0.040; H -2.852 1.050 -2.553; H -0.828 2.722 -2.892; C 0.061 -0.435 2.345; C -0.787 -1.247 1.613; C -0.310 -2.060 0.541; H 1.099 -0.699 2.498; H -0.352 0.290 3.035; H -1.857 -1.084 1.700; H 0.623 -2.596 0.663; H -1.049 -2.587 -0.051; C 1.802 -0.331 0.061; O 2.938 -0.486 0.086; H 0.034 -0.385 -1.556; H 0.279 1.089 -1.220"}}, "rates": {"method": "Transition-state theory for this one path, with no tunnelling or recrossing, for a free precursor molecule in 100 Pa of the co-reactant. It's capped where the step or its reverse would outrun the collisions of hard spheres 5 Å across. Oxidative addition followed by reductive elimination, a common path on a centre with d electrons to spare, wasn't searched. It's the forward rate alone, in the high-pressure limit, so a small molecule at a reactor's pressure can be far slower, and a surface far faster. The rates aren't checked against measurements, and an error of 10 kJ/mol changes one 8-fold at 300 °C. The methods share their entropies, whose error can be tenfold too, and isn't in the spread.", "200 °C": {"log10_of_the_rate_per_s": {"ωB97M-V": -18.4, "PBE0-D3(BJ)": -16.2, "r²SCAN-D4": -15.0, "ωB97M(2)": -19.5, "CCSD(T)": -17.9}, "spread_across_methods_in_powers_of_ten": 4.5, "in_ωB97M-V": {"set_by": "the saddle", "ΔH_kJ_per_mol": 204, "log10_of_the_prefactor_of_exp(−ΔH/RT)_per_s": 4.2}}, "300 °C": {"log10_of_the_rate_per_s": {"ωB97M-V": -14.4, "PBE0-D3(BJ)": -12.6, "r²SCAN-D4": -11.6, "ωB97M(2)": -15.0, "CCSD(T)": -14.0}, "spread_across_methods_in_powers_of_ten": 3.4, "in_ωB97M-V": {"set_by": "the saddle", "ΔH_kJ_per_mol": 204, "log10_of_the_prefactor_of_exp(−ΔH/RT)_per_s": 4.2}}, "400 °C": {"log10_of_the_rate_per_s": {"ωB97M-V": -11.5, "PBE0-D3(BJ)": -10.0, "r²SCAN-D4": -9.2, "ωB97M(2)": -12.1, "CCSD(T)": -11.2}, "spread_across_methods_in_powers_of_ten": 2.9, "in_ωB97M-V": {"set_by": "the saddle", "ΔH_kJ_per_mol": 203, "log10_of_the_prefactor_of_exp(−ΔH/RT)_per_s": 4.2}}}, "species": [{"species": "RuCp(allyl)(CO)", "name": "(allyl)(carbonyl)(cyclopentadienyl)ruthenium", "formula": "C9H10ORu", "spin": "singlet", "spins_tried": ["singlet", "triplet", "quintet"], "starts_relaxed": {"by the learned potential": 62, "by DFT, until clearly higher": 8}, "in_PBE0-D3(BJ)": {"bonds_to_the_centre": [{"ligand": "Cp", "count": 1, "binds": "by 5 of its 5 possible donor atoms", "distances_Å": {"Ru–C": [2.209, 2.21, 2.235, 2.236, 2.246]}, "sum_of_those_bonds'_orders": 1.33, "ligand's_intrinsic_charge_e": -0.29}, {"ligand": "allyl", "count": 1, "binds": "by 3 of its 3 possible donor atoms", "distances_Å": {"Ru–C": [2.112, 2.191, 2.192]}, "sum_of_those_bonds'_orders": 1.42, "ligand's_intrinsic_charge_e": -0.25}, {"ligand": "CO", "count": 1, "distances_Å": {"Ru–C": 1.845}, "bond_order": 1.12, "relaxed_force_constant_N_per_m": 350, "ligand's_intrinsic_charge_e": -0.11}], "angles_degrees": {"C–Ru–Cp": [128], "C–Ru–allyl": [92], "Cp–Ru–allyl": [141]}, "centre's_charge_e": {"intrinsic": 0.64, "Bader": 0.7}, "dipole_moment_D": 2.67, "highest_filled_level_eV": -6.33, "orbital_gap_eV": 5.99, "zero_point_energy_kJ_per_mol": 434.1, "entropy_at_298_K_J_per_mol_K": 415, "strongest_harmonic_infrared_bands_[cm⁻¹,km/mol]": [[552, 40], [640, 26], [825, 51], [2061, 918], [3148, 23]], "atoms_Å": "Ru 0.000 0.000 0.000; C -0.238 1.186 -1.881; C 0.376 1.987 -0.890; C -0.548 2.131 0.196; C -1.723 1.416 -0.136; C -1.534 0.827 -1.417; H 0.202 0.897 -2.822; H 1.357 2.430 -0.952; H -0.385 2.699 1.097; H -2.605 1.331 0.479; H -2.256 0.231 -1.952; C -0.826 -1.677 1.143; C -0.571 -2.023 -0.205; C 0.744 -1.933 -0.718; H -0.138 -1.984 1.920; H -1.858 -1.603 1.464; H -1.404 -2.124 -0.894; H 1.583 -2.264 -0.118; H 0.884 -2.050 -1.786; C 1.399 -0.056 1.201; O 2.270 -0.061 1.950"}}, {"species": "H2", "name": "hydrogen", "formula": "H2", "smiles": "[H][H]", "spin": "singlet"}, {"species": "Ru(allyl)H(CO)", "name": "(allyl)(carbonyl)hydridoruthenium", "formula": "C4H6ORu", "spin": "singlet", "spins_tried": ["singlet", "triplet", "quintet"], "starts_relaxed": {"by the learned potential": 54, "by DFT, until clearly higher": 6}, "in_PBE0-D3(BJ)": {"bonds_to_the_centre": [{"ligand": "allyl", "count": 1, "binds": "by 3 of its 3 possible donor atoms", "distances_Å": {"Ru–C": [2.067, 2.14, 2.246]}, "sum_of_those_bonds'_orders": 1.47, "ligand's_intrinsic_charge_e": -0.22}, {"ligand": "H", "count": 1, "distances_Å": {"Ru–H": 1.544}, "bond_order": 0.91, "relaxed_force_constant_N_per_m": 285, "ligand's_intrinsic_charge_e": -0.04}, {"ligand": "CO", "count": 1, "distances_Å": {"Ru–C": 1.854}, "bond_order": 1.16, "relaxed_force_constant_N_per_m": 317, "ligand's_intrinsic_charge_e": -0.12}], "angles_degrees": {"C–Ru–H": [82], "C–Ru–allyl": [132], "H–Ru–allyl": [97]}, "centre's_charge_e": {"intrinsic": 0.39, "Bader": 0.56}, "dipole_moment_D": 2.57, "highest_filled_level_eV": -6.38, "orbital_gap_eV": 4.32, "zero_point_energy_kJ_per_mol": 228.1, "entropy_at_298_K_J_per_mol_K": 352, "strongest_harmonic_infrared_bands_[cm⁻¹,km/mol]": [[477, 22], [504, 23], [1550, 26], [2067, 1102], [2210, 68]], "atoms_Å": "Ru 0.000 0.000 0.000; C 1.920 -0.548 -0.533; C 1.680 -1.073 0.776; C 0.606 -1.936 0.963; H 2.684 0.211 -0.652; H 1.834 -1.220 -1.389; H 2.172 -0.631 1.635; H 0.304 -2.227 1.961; H 0.302 -2.608 0.162; H 0.360 1.066 1.057; C -0.084 1.483 -1.109; O -0.006 2.396 -1.801"}}, {"species": "CpH", "name": "cyclopentadiene", "formula": "C5H6", "smiles": "C1=CCC=C1", "spin": "singlet"}], "notes_on_the_results": {"doubts": ["The reaction energy by ωB97M(2) lies 37 kJ/mol outside the range of ωB97M-V, PBE0-D3(BJ) and r²SCAN-D4. Either side may be wrong, as where one determinant describes a species badly."]}, "run_times": ["search over shapes, conformers and spins, with the learned potential OrbMol-v2, 4 runs (2 to 21 atoms): 10 to 235 s each on 4 vCPUs (AMD EPYC, Intel Xeon).", "PBE0-D3(BJ) relaxations and vibrations, in the DFT code (21 atoms): 911 s on 8 vCPUs (AMD EPYC).", "single points in four functionals, with PBE0's charges and bond orders, in the DFT code, 2 runs (21 to 23 atoms): 222 to 356 s each on 8 vCPUs (AMD EPYC).", "PBE0-D3(BJ) relaxations and vibrations, in the DFT code, 3 runs (2 to 12 atoms): 3 to 536 s each on 4 vCPUs (AMD EPYC).", "single points in four functionals, with PBE0's charges and bond orders, in the DFT code, 3 runs (2 to 12 atoms): 10 to 375 s each on 4 vCPUs (AMD EPYC).", "PBE0 single points without and with spin–orbit coupling, in the DFT code, 2 runs (21 to 23 atoms): 21 to 30 s each on 8 vCPUs (AMD EPYC).", "CCSD(T) in a triple-zeta basis, and MP2 in a quadruple-zeta one, in the DFT code (21 atoms): 28 s on one H200.", "PBE0 single points without and with spin–orbit coupling, in the DFT code, 3 runs (2 to 12 atoms): 3 to 15 s each on 4 vCPUs (AMD EPYC).", "CCSD(T) in a triple-zeta basis, and MP2 in a quadruple-zeta one, in the DFT code (2 atoms): 3 s on 4 vCPUs (AMD EPYC).", "CCSD(T) in a triple-zeta basis, and MP2 in a quadruple-zeta one, in the DFT code (12 atoms): 93 s on 16 vCPUs (AMD EPYC).", "CCSD(T) in a triple-zeta basis, and MP2 in a quadruple-zeta one, in the DFT code (11 atoms): 24 s on 8 vCPUs (AMD EPYC).", "search for the saddle point, with the learned potential OrbMol-v2 (23 atoms): 547 s on 4 vCPUs (AMD EPYC).", "PBE0-D3(BJ) saddle search and vibrations, in the DFT code (23 atoms): 1,007 s on 8 vCPUs (AMD EPYC).", "CCSD(T) in a triple-zeta basis, and MP2 in a quadruple-zeta one, in the DFT code (23 atoms): 44 s on one H100."]}